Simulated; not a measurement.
{"defect": "Al in place of Zr", "place": "8.4 Å from the electrode's outer plane at interface 1, in the monoclinic ZrO₂", "stack": "monoclinic ZrO₂(010) between TiN(001) electrodes with 5.5 more O per nm²", "series": ["Al in place of the oxide's cation, in a stack of monoclinic ZrO₂(010) between TiN(001) electrodes with 5.5 more O per nm², by its depth"], "model": "The clean cell has 300 atoms and an area of 108 Å², with sides of 10.7 and 10.8 Å. It repeats the electrode and the oxide with no vacuum, so it's a shorted capacitor with two interfaces, whose outer planes of metal are 22.0 Å apart. The electrode is 5 atomic planes of rock-salt TiN(001). It's strained by +3.3% and −2.3% in the plane, to fit the oxide, which has r²SCAN's lattice. The oxide has 6 O atoms beyond its formula for each interface. From interface 1 to 2, its planes of 8 cations have 14, 16, 16, 16, 16, 16, 16 and 14 O atoms before, between and after them. The learned potential PET-MAD annealed its faces from 2200 K, with springs that kept the electrode whole and the layers from mixing. r²SCAN took the lowest of 3 such stacks, tried 14 local disturbances on it (none of the last round lowered it by over 0.06 eV), and relaxed its atoms and period. It is one model, and a real interface has many structures.", "method": "Plane-wave PAW DFT, with waves that fade out about a cutoff of 510 eV and end at 561, a shifted 2×2×1 k-mesh and 0.2 eV of Gaussian smearing, extrapolated to none. The meta-GGA r²SCAN and the screened hybrid HSE06 each relaxed all the atoms, and the meta-GGA LAK is a single point on r²SCAN's structures. Each functional's last run had a search for lower electronic states, and a free spin unless a note says otherwise. A hybrid gives the oxide the widest gap of these, and is the least suited to the metal. The learned potential PET-MAD relaxed 14 starts at this site. r²SCAN relaxed 4 of the resulting forms, and then the lowest with its ions moved as for a higher and a lower charge. HSE06 began from r²SCAN's lowest, from any near rival of another charge, and with those moves if a level lay near the Fermi level. Before r²SCAN's lowest form was chosen, another learned potential relaxed 64 distortions of the best so far, which gave no new form to try. The lattice is the clean stack's. Every formation energy includes r²SCAN's step to a 4×4×1 mesh, which is −0.05 eV. The oxide's band edges are its bulk's in the same functional, lined up by the potential at its inner atoms. The cell is neutral, so any charge on the defect comes from the electrodes, whose Fermi level sets it. Every value is for this cell's 9.2 × 10¹³ defects per cm², with no correction to a lone defect. Inside the oxide that density favours smaller charges, lowers a positive defect's levels and raises a negative one's. No value has vibrations or temperature.", "known_errors": "Against 10 measured barriers for electrons, in stacks with stoichiometric interfaces, HSE06 was 1.34 eV off on average (42% of their size), mostly too low. That failed our check, as it did no better between like cases than predicting no change. Against 8 measured barriers for electrons, in stacks with oxidised interfaces, HSE06 was 0.80 eV off on average (25% of their size), mostly too low. That failed our check, as it did no better between like cases than predicting no change. A defect's shift of the barrier had the measured sign in 9 of 9 cases in HSE06, as a median over sites, though 7 of those medians were under 0.1 eV. No formation energy or size of a shift was checked. Where this model's barriers differ from a real gate's, a defect inside the oxide can take another charge there, and its energy differs by about its charge times that. In r²SCAN, doubling the cell's area (at one k-point) lowered the formation energies of charged defects inside the oxide by 0.07 to 0.21 eV in HfO₂ (four cases, averaging 3.5% of their mean size) and by 0.4 to 0.5 eV in SiO₂ (three, 23%). It moved two in amorphous Al₂O₃ by −0.1 and +0.7 eV, the second of which had rebuilt the small cell's glass, and two at an interface by up to 0.06 eV. A harder search, from other random starts, agreed within 0.02 eV in 22 of 23 sampled cases, and lowered one O vacancy in a glass by 1.4 eV (23%). Both used only PET-MAD. Further starts from another learned potential lowered 5 of 50 cases by over 0.1 eV, by a median of 0.4 eV (19%) and up to 4.8, and the method says whether this case had those. No search annealed, so a lower form can still be missed, above all in a glass.", "conventions": "A formation energy exchanges atoms with fcc Al and hcp Zr. A solid element has its r²SCAN structure and no spin, and a hybrid's energy for a metal is a doubtful zero. Edges and peaks count from the Fermi level, and the near atoms' places from the defect, with z rising through the oxide from interface 1 to 2. The barrier runs from the Fermi level to the oxide's conduction edge, and HSE06's is for its own relaxed stack. The bands' shift fades towards a far electrode because the two are shorted. A peak is one in the density of Kohn–Sham states on the oxide's atoms near the defect, between −5 and +2.8 eV, and isn't a charge transition level. An orbital of both spins that lay wholly on those atoms would count as two states. The defect's charge state counts from the clean site, and is inferred from the count of electrons, the spin and the electrode's gain of Bader electrons, where those agree. Other charge states are given if they were found within 0.7 eV in r²SCAN, or 0.35 in HSE06. The electrode's gain is a tenth to four fifths of the charge, since the oxide's polarisation offsets part of it, and its outer layer can take part.", "the_site_in_the_clean_stack_in_r²SCAN": [{"atom": "Zr184", "bonds_angstrom": ["O 2.04", "O 2.08", "O 2.15", "O 2.17", "O 2.17", "O 2.24", "O 2.26"], "bader_charge": 2.69}], "formation_energy_eV": {"HSE06": 2.87, "LAK": 2.7, "r²SCAN": 2.84}, "inferred_charge_state": {"HSE06": "−1", "LAK": "−1", "r²SCAN": "−1"}, "electron_barrier_of_the_clean_interface_eV": {"HSE06": 1.65, "LAK": 1.42, "r²SCAN": 1.39}, "agreement_of_the_functionals": {"formation_energy": "the same sign in all, with a spread of 0.17 eV, or 6% of its mean size"}, "relaxed_structure": {"HSE06": {"bonds_angstrom": {"Al301": {"O176": 1.88, "O188": 1.92, "O200": 1.92, "O194": 2.06, "O172": 2.06, "O168": 2.2}}, "largest_move_of_a_host_atom_angstrom": {"within 5 Å": 0.36, "beyond": 0.08}, "near_atoms_angstrom": {"Al301": [0.0, 0.0, 0.0], "O176": [0.04, -1.49, -1.14], "O188": [-1.52, -0.9, 0.75], "O200": [1.05, -0.78, 1.41], "O194": [-0.93, 1.47, 1.1], "O172": [1.3, 1.03, -1.22], "O168": [-1.26, 1.05, -1.46], "O190": [1.76, 1.77, 1.33], "Zr180": [-1.65, -2.62, -0.36], "Zr203": [-2.44, 0.14, 2.2], "Zr158": [0.19, 2.41, -2.44], "Zr177": [-2.43, 2.42, -0.3], "O163": [-2.68, -1.51, -1.75], "Zr204": [2.79, 0.21, 2.19], "Zr206": [0.21, 2.43, 2.63], "O164": [2.71, -1.59, -1.85], "O196": [-0.25, -3.49, 1.19]}}, "r²SCAN": {"bonds_angstrom": {"Al301": {"O176": 1.88, "O188": 1.92, "O200": 1.93, "O172": 2.05, "O194": 2.06, "O168": 2.12}}, "largest_move_of_a_host_atom_angstrom": {"within 5 Å": 0.36, "beyond": 0.1}}}, "electrons": {"HSE06": {"oxide_edges_nearest_the_defect_in_the_clean_stack_eV": {"valence": -3.53, "conduction": 1.68}, "those_edges_as_the_layer_of_defects_shifts_them_eV": {"valence": -3.28, "conduction": 1.93}, "peaks_that_it_adds_in_that_gap": "none found", "bader_electrons_gained_by_the_electrode": -0.39, "bader_charges": {"Al301": 2.59, "O176": -1.44, "O188": -1.42, "O200": -1.46, "O194": -1.47, "O172": -1.46, "O168": -1.41}, "their_changes_from_the_clean_stack": {"O176": -0.09, "O188": -0.08, "O200": -0.11, "O194": -0.07, "O172": -0.07, "O168": -0.02}, "spin_on_the_near_atoms_muB": 0.0, "shift_of_the_oxide's_bands_eV_by_distance_from_that_interface": {"4 Å": 0.13, "8 Å": 0.25, "12 Å": 0.24, "15 Å": 0.16, "18 Å": 0.07}}, "LAK": {"oxide_edges_nearest_the_defect_in_the_clean_stack_eV": {"valence": -2.82, "conduction": 1.47}, "those_edges_as_the_layer_of_defects_shifts_them_eV": {"valence": -2.56, "conduction": 1.72}, "peaks_that_it_adds_in_that_gap": "none found", "bader_electrons_gained_by_the_electrode": -0.37, "bader_charges": {"Al301": 2.6, "O176": -1.44, "O188": -1.42, "O200": -1.45, "O172": -1.46, "O194": -1.46, "O168": -1.42}, "their_changes_from_the_clean_stack": {"O176": -0.09, "O188": -0.08, "O200": -0.12, "O172": -0.07, "O194": -0.07, "O168": -0.03}, "spin_on_the_near_atoms_muB": 0.0, "shift_of_the_oxide's_bands_eV_by_distance_from_that_interface": {"4 Å": 0.14, "8 Å": 0.25, "12 Å": 0.24, "15 Å": 0.19, "18 Å": 0.09}}, "r²SCAN": {"oxide_edges_nearest_the_defect_in_the_clean_stack_eV": {"valence": -2.72, "conduction": 1.44}, "those_edges_as_the_layer_of_defects_shifts_them_eV": {"valence": -2.46, "conduction": 1.69}, "peaks_that_it_adds_in_that_gap": "none found", "bader_electrons_gained_by_the_electrode": -0.35, "bader_charges": {"Al301": 2.6, "O176": -1.43, "O188": -1.4, "O200": -1.44, "O172": -1.44, "O194": -1.45, "O168": -1.41}, "their_changes_from_the_clean_stack": {"O176": -0.1, "O188": -0.08, "O200": -0.12, "O172": -0.07, "O194": -0.07, "O168": -0.04}, "spin_on_the_near_atoms_muB": 0.0, "shift_of_the_oxide's_bands_eV_by_distance_from_that_interface": {"4 Å": 0.14, "8 Å": 0.25, "12 Å": 0.24, "15 Å": 0.18, "18 Å": 0.09}}}, "run_times": ["search of the defect's forms with the learned potential PET-MAD (300 atoms): 192 s on 16 vCPUs (AMD EPYC).", "relaxation with r²SCAN (300 atoms): 106 s on 16 vCPUs (AMD EPYC).", "single point with r²SCAN, 2 runs (300 atoms): 220 to 576 s each on 32 vCPUs (AMD EPYC).", "relaxation with r²SCAN, 6 runs (300 atoms): 611 to 1,315 s each on 32 vCPUs (AMD EPYC 9755).", "relaxations with a learned potential, and not DFT (300 atoms): 16 s on one shared H100.", "single point with r²SCAN, 2 runs (300 atoms): 20 to 49 s each on one H100.", "single point with HSE06 (300 atoms): 459 s on one H200.", "relaxation with HSE06 (300 atoms): 44 s on one H200.", "single point with HSE06, 2 runs (300 atoms): 235 to 248 s each on one H100.", "relaxation with HSE06 (300 atoms): 68 s on one H100.", "single point with LAK (300 atoms): 577 s on 32 vCPUs (AMD EPYC).", "single point with LAK (300 atoms): 57 s on one H100."]}